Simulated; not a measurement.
{"formula": "CaPb2SnBr8", "space_group": "P2/m", "property": "spin–orbit splittings at the band edges", "method": {"name": "r²SCAN with spin–orbit coupling", "program": "dft", "known_error": "In our tests on 11 semiconductors with no atom heavier than tellurium, r²SCAN's split-off energies were typically 5% under the measured ones (in Carrier and Wei, arXiv:cond-mat/0403409), while its gaps are usually too narrow, and its spin splittings have had only one test against measurement (Sakano et al., arXiv:1205.3005)."}, "notes": ["The bands, and so the gap, were made self-consistent with spin–orbit coupling, with no atom moved.", "The crystal has an inversion, which with time reversal keeps every level twofold, so no band's spins are split.", "Coordinates of k are in the reciprocal axes of the conventional cell.", "The remaining notes are on the crystal's structure and ground state.", "Without spin–orbit coupling, the gap in r²SCAN+rVV10 of a halide of Tl or Pb is typically about 10% too narrow.", "With spin–orbit coupling a gap in r²SCAN+rVV10 is usually too narrow, so it needn't be nearer the real one than the gap without."], "values": {"r²SCAN_gap_without_the_coupling_eV": 2.74, "r²SCAN_gap_with_the_coupling_eV": 2.2, "valence_top_at": "zone-boundary point k = (0, 0.5, 0)", "conduction_bottom_at": "near k = (0.17, 0.01, 0.01)", "valence_spin_splitting_meV": 0, "valence_spin_splitting_coefficient_α_eV_Å": 0, "conduction_spin_splitting_meV": 0, "conduction_spin_splitting_coefficient_α_eV_Å": 0}, "structure": {"cell": {"a": 6.703, "b": 8.82, "c": 7.046, "beta": 90.16}, "sites": [["Ca", "1a", 0, 0, 0], ["Pb", "2l", 0.5, 0.2475, 0.5], ["Sn", "1b", 0, 0.5, 0], ["Br", "2m", 0.2377, 0, 0.6574], ["Br", "2n", 0.2431, 0.5, 0.6508], ["Br", "4o", 0.246, 0.2442, 0.144]], "relaxed_in": "r²SCAN+rVV10", "starting_structure": "a calculated one from the Alexandria database"}, "ground_state": {"method": "r²SCAN+rVV10", "program": "dft", "energy_above_hull_meV_per_atom": 41, "magnetic_order": "none"}, "notes_on_the_results": {"notes": ["Without the coupling, neither edge is a threefold level that lies clear of the other bands, so no split-off energy is given."]}, "run_times": {"this_property": ["r²SCAN single point, 2 runs (12 atoms): 6 s (24 k-points) and 23 s (96 k-points) on 4 vCPUs.", "r²SCAN single point with band energies, 2 runs (12 atoms, 24 k-points): 8 s (bands at 45 k-points) and 11 s (bands at 72 k-points) on 16 vCPUs.", "r²SCAN single point with band energies, 2 runs (12 atoms, 24 k-points, bands at 20 k-points): 15 to 16 s each on 4 vCPUs (Intel Xeon).", "r²SCAN+SOC single point with band energies (12 atoms, 24 k-points, with a search for the band edges over many further k-points): 25 s on 16 vCPUs (Intel Xeon).", "Together these used 16 vCPU-minutes."]}}